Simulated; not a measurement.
{"material": "amorphous Al₁O₁.₂₉N₀.₁₄ on InGaAs₂", "family": "amorphous insulators on silicon, germanium and other cubic channels", "design": {"channel": "InGaAs2", "host": "Al", "guest": "Al", "share": 0.3, "nitrogen": 0.1}, "what": "one periodic stack of amorphous Al₁O₁.₂₉N₀.₁₄ and InGaAs₂(001), with two interfaces", "formula": "Al71Ga24In24As40N11O102", "method": "A stack is periodic, with two abrupt interfaces on InGaAs₂(001), and has no native oxide, interlayer, hydrogen or fixed charge. Both of the channel's faces end in Ga and In. The insulator has just enough extra anions to take the electrons of the faces' cut bonds. The channel is an unstrained, ordered cell of eight atoms, and not a random alloy. The insulator was melted and quenched between the faces by the learned potential PET-MAD, with every mass set to 25 u, under restraints that keep the channel whole, its back bonds free of anions, the anions apart and the film unpolarised. Then r²SCAN relaxed it for up to about eight steps at one k-point, with the channel's inner planes held, and lined up the two sides by the potentials at their atoms. The insulator's edges are medians over 6 cells of the glass alone, which PET-MAD quenched and r²SCAN relaxed. They are from PBE0 with 1/ε∞ of exact exchange, in one snapshot of PET-MAD's zero-point and 300 K vibrations. The channel's edges are HSE06's at r²SCAN's lattice, with the valence edge raised as spin–orbit coupling raises r²SCAN's. The code is our DFT code, but for the channel's lattice and spin–orbit shift and the glass's ε∞, which are VASP's.", "check_against_measurements": {"summary": "This method failed its check, against internal photoemission from one group on 12 channels and photoemission from seven groups on silicon. Between channels, a change in the insulator's conduction edge over the channel's valence edge was 0.68 eV off (root mean square), where 0.5 was allowed and predicting no change gives 0.70. A change of insulator was 0.69 eV off for electrons, against 0.64, and 0.87 for holes, against 0.92. Without silica, both were about twice as far off as predicting no change. Against internal photoemission, the conduction edges of insulators other than silica lay 0.5 eV too low on silicon, on average, and 0.5 eV too high on germanium. Barriers for holes were 0.7 eV too high on average, and Al₂O₃'s and HfO₂'s on silicon 0.9 to 2.3 eV too high. Nine of the alloy channels weren't compared, SiGe among them. The channel's gap, which the barrier for electrons subtracts, is unchecked, as are the density, the permittivity and the bonds.", "properties": {}}, "caveats": ["The potential feels no long-range field, and it sets where the ions near the interface end up, and so the interface's dipole. Melting eight pairs again in r²SCAN moved their mean barriers by up to 0.7 eV, and the standard errors leave that out.", "A stack has a gap if r²SCAN gives it over 0.3 eV at its one k-point. The others are averaged in, and the mean is unsound if they are the majority.", "By our own rule, a cell is partly crystallised if its cations' strongest Bragg peak is over half a perfect crystal's. Glassy ones have 0.15 to 0.4 of it, and some lie between.", "The hybrid's gaps of these glasses can miss those of real films by about 2 eV either way. Silica's is 9.9 eV against a measured 8.9 (Afanas'ev and Stesmans, 2000)."], "against_photoemission": "This very pair wasn't compared. In the check's Al₂O₃ on InGaAs₂, the insulator's conduction edge over the channel's valence edge is 0.27 eV below one group's measured value, and the barrier for holes is 1.33 eV above what follows from that group's gap of the insulator. Nitrogen moves the valence edge, and this design may miss by another amount.", "this_stack": {"electron_barrier_ev": 3.002, "hole_barrier_ev": 2.957, "r2scan_gap_at_one_k_point_ev": 0.898}, "mean_of_all_stacks": {"electron_barrier_ev": 2.822, "hole_barrier_ev": 3.137, "percent_with_a_gap": 100.0}, "partly_crystallised": false, "strongest_bragg_peak_of_the_cations": 0.16, "mean_atom_of_the_channel_faces": {"bonds_to_insulator_anions": 2.125, "bonds_to_insulator_cations": 0.375, "bonds_along_the_face": 0.0, "share_with_under_four_bonds": 0.0}, "largest_force_left_ev_angstrom": 0.098, "quench_ps": 13.8, "structure_from_learned_potential": {"lattice_angstrom": [[11.782, 0.0, 0.0], [0.0, 11.782, 0.0], [0.0, 0.0, 32.017]], "sites_fractional": [["Ga", 0.0199, 0.0164, 0.446], ["In", 0.2442, 0.2571, 0.4529], ["Ga", 0.0259, 0.5273, 0.4585], ["In", 0.2337, 0.7479, 0.4635], ["Ga", 0.4888, 0.0329, 0.4797], ["In", 0.7309, 0.2281, 0.4672], ["Ga", 0.4784, 0.4856, 0.4598], ["In", 0.7947, 0.8169, 0.4587], ["As", 0.1118, 0.3859, 0.4117], ["As", 0.3967, 0.1308, 0.4177], ["As", 0.1269, 0.8718, 0.4086], ["As", 0.3882, 0.6367, 0.4177], ["As", 0.6118, 0.3679, 0.4175], ["As", 0.8805, 0.1392, 0.4123], ["As", 0.6143, 0.8904, 0.4187], ["As", 0.884, 0.6368, 0.4191], ["Ga", 0.997, 0.2558, 0.3667], ["In", 0.2626, 0.0061, 0.3684], ["Ga", 0.0012, 0.7481, 0.3673], ["In", 0.2577, 0.511, 0.3685], ["Ga", 0.5063, 0.2503, 0.368], ["In", 0.749, 0.0012, 0.3687], ["Ga", 0.5101, 0.7588, 0.3708], ["In", 0.7505, 0.4997, 0.3715], ["As", 0.1151, 0.125, 0.322], ["As", 0.385, 0.375, 0.322], ["As", 0.1151, 0.625, 0.322], ["As", 0.385, 0.875, 0.322], ["As", 0.6151, 0.125, 0.322], ["As", 0.885, 0.375, 0.322], ["As", 0.6151, 0.625, 0.322], ["As", 0.885, 0.875, 0.322], ["Ga", 0.0, 0.0, 0.276], ["In", 0.25, 0.25, 0.276], ["Ga", 0.0, 0.5, 0.276], ["In", 0.25, 0.75, 0.276], ["Ga", 0.5, 0.0, 0.276], ["In", 0.75, 0.25, 0.276], ["Ga", 0.5, 0.5, 0.276], ["In", 0.75, 0.75, 0.276], ["As", 0.1151, 0.375, 0.23], ["As", 0.385, 0.125, 0.23], ["As", 0.1151, 0.875, 0.23], ["As", 0.385, 0.625, 0.23], ["As", 0.6151, 0.375, 0.23], ["As", 0.885, 0.125, 0.23], ["As", 0.6151, 0.875, 0.23], ["As", 0.885, 0.625, 0.23], ["Ga", 0.0, 0.25, 0.184], ["In", 0.25, 0.0, 0.184], ["Ga", 0.0, 0.75, 0.184], ["In", 0.25, 0.5, 0.184], ["Ga", 0.5, 0.25, 0.184], ["In", 0.75, 0.0, 0.184], ["Ga", 0.5, 0.75, 0.184], ["In", 0.75, 0.5, 0.184], ["As", 0.1151, 0.125, 0.138], ["As", 0.385, 0.375, 0.138], ["As", 0.1151, 0.625, 0.138], ["As", 0.385, 0.875, 0.138], ["As", 0.6151, 0.125, 0.138], ["As", 0.885, 0.375, 0.138], ["As", 0.6151, 0.625, 0.138], ["As", 0.885, 0.875, 0.138], ["Ga", 0.0037, 0.9964, 0.0989], ["In", 0.2554, 0.2495, 0.0893], ["Ga", 0.0066, 0.491, 0.0915], ["In", 0.2691, 0.7332, 0.0953], ["Ga", 0.502, 0.006, 0.0894], ["In", 0.7496, 0.248, 0.0907], ["Ga", 0.505, 0.4939, 0.0913], ["In", 0.7542, 0.7476, 0.0918], ["As", 0.1212, 0.3727, 0.0399], ["As", 0.3961, 0.1378, 0.0391], ["As", 0.1288, 0.8734, 0.0623], ["As", 0.383, 0.6049, 0.0444], ["As", 0.6158, 0.3705, 0.0407], ["As", 0.8964, 0.114, 0.053], ["As", 0.6221, 0.8757, 0.045], ["As", 0.9011, 0.6237, 0.0464], ["Ga", 0.0232, 0.2124, 0.0047], ["In", 0.2371, 0.0052, 0.0133], ["Ga", 0.0515, 0.7373, 0.0136], ["In", 0.242, 0.4993, 0.986], ["Ga", 0.4749, 0.2936, 0.9855], ["In", 0.7872, 0.9803, 0.0036], ["Ga", 0.5191, 0.7213, 0.0085], ["In", 0.7514, 0.5126, 0.0039], ["O", 0.2213, 0.1353, 0.8538], ["O", 0.0091, 0.2508, 0.8142], ["Al", 0.6858, 0.0817, 0.5554], ["N", 0.3786, 0.3952, 0.9622], ["Al", 0.1545, 0.2213, 0.8162], ["O", 0.8589, 0.2787, 0.6608], ["Al", 0.019, 0.8219, 0.7304], ["O", 0.94, 0.8635, 0.7724], ["Al", 0.1234, 0.5507, 0.5375], ["Al", 0.8254, 0.7795, 0.6568], ["Al", 0.1042, 0.8138, 0.5621], ["O", 0.5139, 0.9626, 0.8176], ["Al", 0.7966, 0.9127, 0.9035], ["N", 0.349, 0.6594, 0.6162], ["Al", 0.1623, 0.6014, 0.7053], ["O", 0.2851, 0.8799, 0.9703], ["O", 0.5795, 0.5392, 0.4959], ["O", 0.3824, 0.9001, 0.5918], ["Al", 0.7796, 0.5554, 0.7046], ["O", 0.8402, 0.0793, 0.5439], ["Al", 0.8311, 0.7336, 0.5672], ["Al", 0.3832, 0.3286, 0.8129], ["O", 0.1467, 0.605, 0.4868], ["Al", 0.9052, 0.1625, 0.787], ["O", 0.5625, 0.9906, 0.6562], ["Al", 0.295, 0.8007, 0.6243], ["N", 0.7117, 0.1981, 0.5904], ["Al", 0.5319, 0.515, 0.8491], ["O", 0.7468, 0.9076, 0.6707], ["Al", 0.5021, 0.6611, 0.611], ["Al", 0.3586, 0.1629, 0.7302], ["O", 0.3373, 0.0371, 0.5127], ["O", 0.0487, 0.8419, 0.9701], ["O", 0.5602, 0.76, 0.648], ["Al", 0.1801, 0.6106, 0.8856], ["Al", 0.6478, 0.8893, 0.6286], ["O", 0.6555, 0.6617, 0.9877], ["O", 0.2172, 0.1152, 0.578], ["O", 0.9015, 0.6726, 0.6205], ["Al", 0.3155, 0.2066, 0.6016], ["Al", 0.0636, 0.9087, 0.6559], ["O", 0.2148, 0.4904, 0.9168], ["O", 0.1356, 0.9398, 0.9088], ["Al", 0.8539, 0.4564, 0.5353], ["Al", 0.6269, 0.7503, 0.8538], ["O", 0.0733, 0.6792, 0.7426], ["Al", 0.4179, 0.8959, 0.8479], ["O", 0.1336, 0.1055, 0.4703], ["N", 0.774, 0.5843, 0.5527], ["Al", 0.0367, 0.9778, 0.948], ["O", 0.8507, 0.267, 0.7509], ["O", 0.5518, 0.7154, 0.5613], ["Al", 0.1825, 0.236, 0.6812], ["O", 0.6019, 0.3152, 0.656], ["O", 0.0043, 0.2423, 0.5809], ["Al", 0.2716, 0.9569, 0.7076], ["Al", 0.6058, 0.841, 0.5396], ["O", 0.4695, 0.4195, 0.7209], ["Al", 0.895, 0.4074, 0.6405], ["Al", 0.1938, 0.4975, 0.7953], ["Al", 0.605, 0.0905, 0.9418], ["O", 0.1711, 0.119, 0.7754], ["Al", 0.5395, 0.5177, 0.7532], ["O", 0.0946, 0.6606, 0.5727], ["O", 0.8812, 0.8336, 0.8645], ["N", 0.923, 0.9254, 0.4761], ["O", 0.6231, 0.6303, 0.9052], ["Al", 0.5081, 0.3806, 0.6157], ["Al", 0.7186, 0.2178, 0.645], ["O", 0.2768, 0.7185, 0.9083], ["O", 0.4875, 0.8879, 0.5094], ["O", 0.62, 0.42, 0.8796], ["Al", 0.889, 0.1865, 0.7048], ["O", 0.9547, 0.8244, 0.6793], ["N", 0.8842, 0.0001, 0.9421], ["Al", 0.6155, 0.5866, 0.543], ["O", 0.4751, 0.7608, 0.8594], ["O", 0.5193, 0.9933, 0.9647], ["O", 0.0672, 0.0151, 0.5443], ["O", 0.1262, 0.6825, 0.6619], ["Al", 0.5547, 0.2995, 0.7087], ["Al", 0.3294, 0.4344, 0.7005], ["O", 0.7439, 0.6952, 0.6951], ["O", 0.4756, 0.4562, 0.8026], ["O", 0.8378, 0.3964, 0.5881], ["O", 0.1534, 0.8553, 0.6128], ["O", 0.7012, 0.8272, 0.8122], ["Al", 0.0709, 0.1015, 0.5909], ["O", 0.3547, 0.0038, 0.7486], ["O", 0.2431, 0.1038, 0.695], ["O", 0.4817, 0.7637, 0.9493], ["O", 0.7437, 0.1292, 0.6889], ["O", 0.9301, 0.2529, 0.9597], ["O", 0.0606, 0.6899, 0.9033], ["O", 0.8193, 0.3169, 0.5161], ["O", 0.8692, 0.6609, 0.7961], ["O", 0.0264, 0.4641, 0.625], ["Al", 0.7828, 0.5647, 0.8228], ["Al", 0.0887, 0.077, 0.7295], ["O", 0.1655, 0.6657, 0.9832], ["Al", 0.561, 0.1642, 0.7811], ["Al", 0.3487, 0.4277, 0.9081], ["Al", 0.8953, 0.3518, 0.9189], ["O", 0.5236, 0.6503, 0.7335], ["Al", 0.4228, 0.6873, 0.9044], ["O", 0.714, 0.1317, 0.9767], ["Al", 0.6141, 0.922, 0.7813], ["Al", 0.7517, 0.3654, 0.7685], ["O", 0.8022, 0.2431, 0.898], ["O", 0.214, 0.4935, 0.6704], ["O", 0.2492, 0.5259, 0.744], ["O", 0.9525, 0.8297, 0.5571], ["Al", 0.3054, 0.0589, 0.7968], ["Al", 0.0394, 0.6245, 0.6237], ["O", 0.8251, 0.7614, 0.9387], ["Al", 0.1733, 0.7861, 0.9423], ["O", 0.6629, 0.8386, 0.8982], ["O", 0.4253, 0.5472, 0.8863], ["Al", 0.2885, 0.5197, 0.6213], ["O", 0.7019, 0.0506, 0.8995], ["O", 0.1004, 0.0879, 0.9797], ["O", 0.0486, 0.2084, 0.7001], ["O", 0.6239, 0.2911, 0.7595], ["O", 0.6068, 0.2035, 0.8406], ["Al", 0.6588, 0.0042, 0.7023], ["O", 0.62, 0.106, 0.504], ["O", 0.6358, 0.6102, 0.8267], ["N", 0.212, 0.4527, 0.5699], ["O", 0.2336, 0.3533, 0.8099], ["O", 0.3924, 0.4279, 0.6455], ["O", 0.2313, 0.2528, 0.5185], ["N", 0.1227, 0.9272, 0.7116], ["O", 0.6904, 0.4891, 0.7424], ["O", 0.9857, 0.4022, 0.8824], ["O", 0.8297, 0.0961, 0.8251], ["Al", 0.3562, 0.9062, 0.5379], ["Al", 0.738, 0.1515, 0.8596], ["Al", 0.828, 0.1471, 0.9407], ["O", 0.3407, 0.8918, 0.6667], ["O", 0.4084, 0.3102, 0.5767], ["O", 0.4092, 0.3322, 0.869], ["O", 0.9933, 0.4847, 0.5181], ["Al", 0.3164, 0.3666, 0.5363], ["O", 0.2844, 0.2972, 0.7144], ["Al", 0.2356, 0.001, 0.8764], ["Al", 0.7198, 0.5161, 0.9021], ["Al", 0.1047, 0.3564, 0.5958], ["O", 0.5416, 0.2241, 0.9321], ["N", 0.4025, 0.1893, 0.7894], ["Al", 0.9149, 0.7112, 0.8974], ["Al", 0.5979, 0.7448, 0.7027], ["N", 0.8107, 0.4181, 0.8163], ["O", 0.1966, 0.2774, 0.6292], ["O", 0.2302, 0.8222, 0.5276], ["O", 0.6525, 0.0554, 0.7614], ["Al", 0.9708, 0.5865, 0.7646], ["Al", 0.8471, 0.2344, 0.5643], ["Al", 0.7329, 0.5117, 0.6029], ["O", 0.827, 0.5986, 0.8755], ["O", 0.7486, 0.7951, 0.6068], ["Al", 0.9292, 0.9633, 0.5293], ["O", 0.2206, 0.5889, 0.8352], ["O", 0.3992, 0.1311, 0.6329], ["Al", 0.5488, 0.2862, 0.8819], ["Al", 0.9591, 0.3905, 0.8292], ["O", 0.3659, 0.4083, 0.4877], ["O", 0.3762, 0.9578, 0.8967], ["O", 0.0418, 0.4853, 0.796], ["O", 0.7424, 0.8038, 0.5228], ["Al", 0.427, 0.9907, 0.6356], ["Al", 0.8542, 0.8118, 0.8093], ["Al", 0.1981, 0.1009, 0.5209], ["N", 0.5775, 0.5147, 0.5965], ["O", 0.5987, 0.8736, 0.73], ["Al", 0.4162, 0.9055, 0.9463], ["O", 0.6239, 0.9551, 0.5758], ["O", 0.7981, 0.4538, 0.9423], ["O", 0.7795, 0.4951, 0.6544], ["O", 0.9146, 0.5226, 0.7209], ["O", 0.022, 0.038, 0.6351], ["Al", 0.6751, 0.7348, 0.9393], ["O", 0.943, 0.0796, 0.7437], ["O", 0.4987, 0.166, 0.7143], ["O", 0.2831, 0.9359, 0.8283]]}, "structure_after_r2scan": {"lattice_angstrom": [[11.782, 0.0, 0.0], [0.0, 11.782, 0.0], [0.0, 0.0, 32.017]], "sites_fractional": [["Ga", 0.0102, 0.0121, 0.4447], ["In", 0.2328, 0.2522, 0.4505], ["Ga", 0.0167, 0.5243, 0.457], ["In", 0.2252, 0.7432, 0.4626], ["Ga", 0.473, 0.0333, 0.4796], ["In", 0.7209, 0.2225, 0.4665], ["Ga", 0.4697, 0.4833, 0.4586], ["In", 0.7844, 0.8131, 0.4578], ["As", 0.1048, 0.3855, 0.41], ["As", 0.3907, 0.1307, 0.4167], ["As", 0.1211, 0.8689, 0.4078], ["As", 0.3836, 0.6377, 0.4171], ["As", 0.6058, 0.365, 0.4171], ["As", 0.8744, 0.1404, 0.4117], ["As", 0.6061, 0.8881, 0.4175], ["As", 0.8784, 0.636, 0.4177], ["Ga", 0.9936, 0.2529, 0.3662], ["In", 0.2588, 0.0025, 0.3686], ["Ga", 0.998, 0.7456, 0.3668], ["In", 0.2554, 0.5092, 0.3688], ["Ga", 0.5034, 0.2484, 0.3674], ["In", 0.7458, 0.9988, 0.3691], ["Ga", 0.5074, 0.7573, 0.37], ["In", 0.7469, 0.4965, 0.3718], ["As", 0.1151, 0.125, 0.322], ["As", 0.385, 0.375, 0.322], ["As", 0.1151, 0.625, 0.322], ["As", 0.385, 0.875, 0.322], ["As", 0.6151, 0.125, 0.322], ["As", 0.885, 0.375, 0.322], ["As", 0.6151, 0.625, 0.322], ["As", 0.885, 0.875, 0.322], ["Ga", 0.0, 0.0, 0.276], ["In", 0.25, 0.25, 0.276], ["Ga", 0.0, 0.5, 0.276], ["In", 0.25, 0.75, 0.276], ["Ga", 0.5, 0.0, 0.276], ["In", 0.75, 0.25, 0.276], ["Ga", 0.5, 0.5, 0.276], ["In", 0.75, 0.75, 0.276], ["As", 0.1151, 0.375, 0.23], ["As", 0.385, 0.125, 0.23], ["As", 0.1151, 0.875, 0.23], ["As", 0.385, 0.625, 0.23], ["As", 0.6151, 0.375, 0.23], ["As", 0.885, 0.125, 0.23], ["As", 0.6151, 0.875, 0.23], ["As", 0.885, 0.625, 0.23], ["Ga", 0.0, 0.25, 0.184], ["In", 0.25, 0.0, 0.184], ["Ga", 0.0, 0.75, 0.184], ["In", 0.25, 0.5, 0.184], ["Ga", 0.5, 0.25, 0.184], ["In", 0.75, 0.0, 0.184], ["Ga", 0.5, 0.75, 0.184], ["In", 0.75, 0.5, 0.184], ["As", 0.1151, 0.125, 0.138], ["As", 0.385, 0.375, 0.138], ["As", 0.1151, 0.625, 0.138], ["As", 0.385, 0.875, 0.138], ["As", 0.6151, 0.125, 0.138], ["As", 0.885, 0.375, 0.138], ["As", 0.6151, 0.625, 0.138], ["As", 0.885, 0.875, 0.138], ["Ga", 0.0019, 0.9976, 0.0981], ["In", 0.2521, 0.2516, 0.0887], ["Ga", 0.0031, 0.492, 0.0909], ["In", 0.2662, 0.7357, 0.0949], ["Ga", 0.4994, 0.0063, 0.089], ["In", 0.7462, 0.2508, 0.0901], ["Ga", 0.5025, 0.4949, 0.0905], ["In", 0.7508, 0.7495, 0.0915], ["As", 0.1116, 0.3692, 0.0387], ["As", 0.3904, 0.137, 0.038], ["As", 0.1235, 0.8722, 0.0608], ["As", 0.3735, 0.6016, 0.0439], ["As", 0.6079, 0.3682, 0.0394], ["As", 0.8894, 0.112, 0.0521], ["As", 0.6143, 0.8725, 0.0435], ["As", 0.8933, 0.6222, 0.0455], ["Ga", 0.0129, 0.2088, 0.0023], ["In", 0.2291, 0.005, 0.0111], ["Ga", 0.0431, 0.7353, 0.0129], ["In", 0.2307, 0.4967, 0.9849], ["Ga", 0.463, 0.2917, 0.9839], ["In", 0.7783, 0.9787, 0.0027], ["Ga", 0.5079, 0.7171, 0.0076], ["In", 0.742, 0.5121, 0.0025], ["O", 0.2028, 0.1272, 0.8504], ["O", 0.9893, 0.2454, 0.8117], ["Al", 0.6704, 0.0801, 0.5544], ["N", 0.3676, 0.394, 0.9607], ["Al", 0.1346, 0.2168, 0.8141], ["O", 0.8404, 0.2758, 0.6588], ["Al", 0.0009, 0.8176, 0.7285], ["O", 0.9235, 0.8588, 0.7707], ["Al", 0.109, 0.5476, 0.536], ["Al", 0.8073, 0.7756, 0.6552], ["Al", 0.0888, 0.8086, 0.5607], ["O", 0.4979, 0.9604, 0.8151], ["Al", 0.7811, 0.9051, 0.9028], ["N", 0.3323, 0.6559, 0.6127], ["Al", 0.1449, 0.5975, 0.7037], ["O", 0.2732, 0.8772, 0.9684], ["O", 0.5752, 0.5407, 0.492], ["O", 0.3667, 0.8966, 0.5901], ["Al", 0.7588, 0.5499, 0.7027], ["O", 0.8235, 0.0781, 0.5417], ["Al", 0.8163, 0.7317, 0.5659], ["Al", 0.3641, 0.3241, 0.8116], ["O", 0.1371, 0.6008, 0.4852], ["Al", 0.8851, 0.1575, 0.7846], ["O", 0.5447, 0.986, 0.6543], ["Al", 0.2792, 0.7967, 0.6226], ["N", 0.6947, 0.1983, 0.5884], ["Al", 0.5142, 0.5106, 0.8473], ["O", 0.7286, 0.9031, 0.6692], ["Al", 0.4854, 0.6575, 0.6082], ["Al", 0.3395, 0.1589, 0.7288], ["O", 0.3231, 0.0357, 0.5114], ["O", 0.0359, 0.8378, 0.969], ["O", 0.5424, 0.756, 0.6456], ["Al", 0.1613, 0.6051, 0.8846], ["Al", 0.6303, 0.8856, 0.6268], ["O", 0.6396, 0.6542, 0.9846], ["O", 0.1999, 0.1173, 0.576], ["O", 0.885, 0.6707, 0.6188], ["Al", 0.2989, 0.2063, 0.6003], ["Al", 0.046, 0.9048, 0.6538], ["O", 0.1988, 0.4857, 0.9157], ["O", 0.1212, 0.933, 0.9072], ["Al", 0.8399, 0.455, 0.5335], ["Al", 0.6099, 0.7446, 0.8518], ["O", 0.0536, 0.6739, 0.7402], ["Al", 0.4026, 0.8924, 0.8456], ["O", 0.1256, 0.1022, 0.4672], ["N", 0.7601, 0.583, 0.5508], ["Al", 0.0235, 0.9733, 0.9469], ["O", 0.8304, 0.2618, 0.7484], ["O", 0.5354, 0.7128, 0.5584], ["Al", 0.1638, 0.2313, 0.6797], ["O", 0.5837, 0.3126, 0.6549], ["O", 0.9882, 0.2411, 0.5795], ["Al", 0.2533, 0.9534, 0.706], ["Al", 0.5912, 0.839, 0.5376], ["O", 0.4499, 0.4135, 0.7197], ["Al", 0.8774, 0.4053, 0.6394], ["Al", 0.1743, 0.4925, 0.7937], ["Al", 0.592, 0.0874, 0.9414], ["O", 0.1521, 0.1161, 0.7728], ["Al", 0.5191, 0.5126, 0.7514], ["O", 0.0771, 0.6567, 0.571], ["O", 0.8642, 0.8278, 0.8623], ["N", 0.9114, 0.9227, 0.4743], ["O", 0.6058, 0.6267, 0.9018], ["Al", 0.4922, 0.3786, 0.6142], ["Al", 0.6995, 0.2154, 0.6431], ["O", 0.2597, 0.7138, 0.9063], ["O", 0.4728, 0.8867, 0.5074], ["O", 0.6018, 0.4154, 0.8777], ["Al", 0.8692, 0.1818, 0.7024], ["O", 0.9365, 0.8211, 0.6774], ["N", 0.8707, 0.9953, 0.9404], ["Al", 0.6025, 0.5856, 0.5404], ["O", 0.4575, 0.7565, 0.8566], ["O", 0.5062, 0.9887, 0.9632], ["O", 0.0511, 0.019, 0.541], ["O", 0.1099, 0.6795, 0.6603], ["Al", 0.5351, 0.2934, 0.7075], ["Al", 0.3109, 0.4297, 0.6989], ["O", 0.7243, 0.69, 0.693], ["O", 0.4561, 0.4517, 0.8009], ["O", 0.8229, 0.3951, 0.5862], ["O", 0.1376, 0.8518, 0.6109], ["O", 0.6838, 0.8212, 0.8097], ["Al", 0.054, 0.1001, 0.5887], ["O", 0.3341, 0.0008, 0.7473], ["O", 0.2254, 0.0995, 0.6924], ["O", 0.4693, 0.7594, 0.9466], ["O", 0.7252, 0.1246, 0.6862], ["O", 0.9188, 0.2484, 0.9572], ["O", 0.0413, 0.6828, 0.9018], ["O", 0.807, 0.3151, 0.5143], ["O", 0.8499, 0.6556, 0.7931], ["O", 0.0088, 0.462, 0.6236], ["Al", 0.7641, 0.5601, 0.8205], ["Al", 0.0687, 0.0721, 0.7275], ["O", 0.1549, 0.6633, 0.9815], ["Al", 0.5427, 0.1568, 0.7818], ["Al", 0.3326, 0.4243, 0.9067], ["Al", 0.8801, 0.3476, 0.9171], ["O", 0.503, 0.6434, 0.7299], ["Al", 0.4056, 0.6835, 0.902], ["O", 0.7022, 0.1287, 0.9755], ["Al", 0.5976, 0.9169, 0.7791], ["Al", 0.7308, 0.3591, 0.7666], ["O", 0.7873, 0.2378, 0.8963], ["O", 0.1974, 0.491, 0.6686], ["O", 0.2306, 0.522, 0.7424], ["O", 0.938, 0.8286, 0.5554], ["Al", 0.2854, 0.056, 0.7957], ["Al", 0.0222, 0.6217, 0.6224], ["O", 0.8048, 0.7594, 0.9358], ["Al", 0.1611, 0.7839, 0.9413], ["O", 0.6451, 0.8356, 0.8953], ["O", 0.4077, 0.5433, 0.8842], ["Al", 0.2726, 0.5167, 0.6196], ["O", 0.6874, 0.0458, 0.899], ["O", 0.0904, 0.0842, 0.9775], ["O", 0.0292, 0.2022, 0.6975], ["O", 0.6036, 0.2831, 0.7584], ["O", 0.5889, 0.1967, 0.8399], ["Al", 0.6396, 0.0005, 0.7003], ["O", 0.6061, 0.1043, 0.5025], ["O", 0.6171, 0.6049, 0.8238], ["N", 0.1962, 0.449, 0.5683], ["O", 0.2145, 0.3481, 0.808], ["O", 0.3763, 0.4254, 0.644], ["O", 0.2188, 0.2517, 0.5154], ["N", 0.1042, 0.9231, 0.7095], ["O", 0.6693, 0.4817, 0.7397], ["O", 0.9687, 0.3971, 0.8796], ["O", 0.8095, 0.0915, 0.8227], ["Al", 0.3411, 0.9041, 0.5364], ["Al", 0.7212, 0.1453, 0.8587], ["Al", 0.8152, 0.1426, 0.9391], ["O", 0.3228, 0.8886, 0.665], ["O", 0.3926, 0.3088, 0.575], ["O", 0.3911, 0.327, 0.8676], ["O", 0.9791, 0.4833, 0.5154], ["Al", 0.3023, 0.3652, 0.5343], ["O", 0.2639, 0.2933, 0.7131], ["Al", 0.2198, 0.9943, 0.8745], ["Al", 0.7019, 0.5115, 0.9003], ["Al", 0.0885, 0.3544, 0.595], ["O", 0.5273, 0.22, 0.9309], ["N", 0.3845, 0.1849, 0.7878], ["Al", 0.8967, 0.7057, 0.8956], ["Al", 0.5785, 0.7397, 0.7004], ["N", 0.7925, 0.414, 0.8135], ["O", 0.1803, 0.2758, 0.6282], ["O", 0.2145, 0.8204, 0.5261], ["O", 0.6329, 0.0509, 0.7588], ["Al", 0.9513, 0.5802, 0.7619], ["Al", 0.8311, 0.2344, 0.5633], ["Al", 0.717, 0.5097, 0.6006], ["O", 0.8082, 0.5943, 0.873], ["O", 0.7315, 0.7921, 0.6049], ["Al", 0.9141, 0.9626, 0.5276], ["O", 0.1991, 0.5828, 0.8338], ["O", 0.3844, 0.1274, 0.6293], ["Al", 0.531, 0.2816, 0.8807], ["Al", 0.94, 0.3854, 0.8267], ["O", 0.356, 0.4099, 0.4867], ["O", 0.3614, 0.9535, 0.8946], ["O", 0.0228, 0.4788, 0.7928], ["O", 0.7282, 0.8026, 0.5211], ["Al", 0.4093, 0.9875, 0.6339], ["Al", 0.8371, 0.8065, 0.8074], ["Al", 0.1832, 0.1004, 0.5192], ["N", 0.5615, 0.512, 0.5934], ["O", 0.58, 0.8678, 0.7281], ["Al", 0.4038, 0.9018, 0.9442], ["O", 0.6084, 0.9527, 0.574], ["O", 0.7822, 0.4499, 0.9402], ["O", 0.7601, 0.4915, 0.6523], ["O", 0.8951, 0.5176, 0.7178], ["O", 0.0042, 0.0324, 0.6319], ["Al", 0.653, 0.7316, 0.9368], ["O", 0.9228, 0.0746, 0.7412], ["O", 0.4763, 0.1615, 0.7104], ["O", 0.2668, 0.93, 0.8263]]}, "definitions": "The barrier for holes is the channel's valence edge less the insulator's, and that for electrons is the insulator's conduction edge less the channel's. By our own rule, the glass's valence edge passes over one filled level for every 20 anions, which in oxides usually puts it 0.2 to 0.7 eV under the highest, and with nitrogen can put it further. Its conduction edge passes over up to as many empty levels that are spread over fewer than ten atoms.", "run_times": ["r²SCAN and HSE06 on the channel's crystal in our DFT code (8 atoms): 279 s on 16 vCPUs (AMD EPYC).", "melt, quench and vibrations of the glass with PET-MAD, 6 runs (124 atoms): 1,336 to 3,092 s each on 4 vCPUs (AMD EPYC, Intel Xeon).", "r²SCAN relaxation of the glass in our DFT code, 6 runs (124 atoms): 96 to 401 s each on 16 vCPUs (AMD EPYC, Intel Xeon).", "levels of the glass in our DFT code, once with HSE06 and twice with dielectric-dependent PBE0, 6 runs (124 atoms): 102 to 258 s each on 16 vCPUs (AMD EPYC, Intel Xeon).", "melt and quench of the insulator on the channel with PET-MAD, 10 runs (272 atoms): 821 to 1,471 s each on 16 vCPUs (AMD EPYC, Intel Xeon).", "r²SCAN relaxation of the stack in our DFT code, 10 runs (272 atoms): 190 to 401 s each on 16 vCPUs (AMD EPYC)."]}